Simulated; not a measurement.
{"formula": "ThFe5", "space_group": "P6/mmm", "property": "plasma frequency and Fermi velocity", "method": {"name": "r²SCAN", "program": "The DFT code and BoltzTraP2 26.3.1", "known_error": "In our tests on 28 metals, its plasma frequencies missed the measured ones by 13% in the median and were mostly too high, most of all in the magnets Fe and FeSn, at 1.7 and 2.6 times the measured."}, "notes": ["BoltzTraP2 interpolated the bands from 189 irreducible k-points. The sums over the Fermi surface are at 300 K, without spin–orbit coupling. The plasma frequency is Drude's, unscreened. All electrons are taken to have one mean free path λ, which isn't calculated. Correlations that make electrons heavier are left out.", "These are the figures of the magnetic order that is given, and can change much with that order.", "The remaining notes are on the crystal's structure and ground state.", "r²SCAN puts the magnetic metals Cr, Fe and Co too low in energy beside many of their compounds, so one that has been made can seem unstable, most of all where that element is among its competing phases.", "r²SCAN can give a metal moments that are too large, or that the real one lacks, and can choose the wrong order."], "structure": {"cell": {"a": 5.097, "c": 4.07}, "sites": [["Th", "1a", 0, 0, 0], ["Fe", "2c", "1/3", "2/3", 0], ["Fe", "3g", 0.5, 0, 0.5]], "relaxed_in": "r²SCAN", "starting_structure": "a measured one from the Crystallography Open Database"}, "values": {"plasma_frequency_eV": 4.08, "rms_fermi_velocity_1e5_m_per_s": 3.74, "resistivity_times_mean_free_path_1e-16_ohm_m2": 12.5, "lowest_plasma_frequency_eV": 4.03, "highest_plasma_frequency_eV": 4.1, "resistivity_times_mean_free_path_along_best_axis_1e-16_ohm_m2": 11.8, "resistivity_times_mean_free_path_along_worst_axis_1e-16_ohm_m2": 14.2, "spin_polarisation_of_current_percent": 10}, "ground_state": {"method": "r²SCAN", "program": "dft", "energy_above_hull_meV_per_atom": 17, "magnetic_order": "ferromagnetic"}, "notes_on_the_results": {"notes": ["The plasma frequency is 4.10 eV in the ab plane and 4.03 along c, with a root mean square of 4.08.", "The resistivity times λ is 11.8 × 10⁻¹⁶ Ω m² in the ab plane and 14.2 along c, with a harmonic mean of 12.5.", "The mean plasma frequency is 3.03 eV for the majority spin and 2.73 eV for the minority spin, which add in squares. In these sums the two spins have 0.14 and 0.55 states per eV and atom, with root-mean-square velocities of 6.15 and 2.80 × 10⁵ m/s. With one relaxation time, the current's spin polarisation is 10%, in favour of the majority spin."]}, "run_times": {"this_property": ["r²SCAN single point with band energies (6 atoms, 1,200 k-points, bands at 84 k-points, spin-polarised): 24 s on 4 vCPUs (AMD EPYC).", "r²SCAN single point with band energies, 2 runs (6 atoms, 1,200 k-points, spin-polarised): 11 s (bands at 189 k-points) and 19 s (bands at 320 k-points) on 16 vCPUs (AMD EPYC).", "BoltzTraP2, band interpolation and Boltzmann transport, 2 runs (6 atoms): 17 s (12 bands, 84 irreducible k-points) and 17 s (11 bands, 189 irreducible k-points) on 4 vCPUs (Intel Xeon).", "Together these used 12 vCPU-minutes."]}}